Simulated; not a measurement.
{"step": "NH* + O* → OH* + N*", "face": "ScSi(010)", "about": "Part of a network of reactions for the thermal atomic layer deposition of ScSi on itself. The slab was cut from the crystal at rev-vdW-DF2's lattice (a = 3.975, b = 9.870, c = 3.658 Å), and is 7.6 Å thick, with its lowest 50% of atoms held and Sc and Si outermost. In rev-vdW-DF2 it had the lowest surface energy of 26 endings of 9 low-index faces that aren't polar, each in its smallest cell, at chemical potentials midway between those of the film's equilibria with its two neighbouring solids. In rev-vdW-DF2's tests of this slab with Cl, CO and an adatom, a finer k-mesh than the energies' moved an energy of adsorption by up to 0.01 eV (0.6%), a wider cell (where the site was the same) by 0.007 eV (0.3%), and more held layers by 0.02 eV (1.1%), where the percentages are of those energies' mean size. Its low work function can bring the program's warning of density in the vacuum, but 7.5 Å more vacuum moved the energies of HN(CH₃)₂, CH₃ and Br by at most 0.001 eV (0.1% of their binding).", "method": "Plane-wave PAW DFT in our DFT code. rev-vdW-DF2 made the structures and vibrations, from starts that learned potentials proposed, and r²SCAN+rVV10, optB88-vdW and RPBE are single points on those structures. optB88-vdW is close kin to rev-vdW-DF2, so their agreement shows little, and RPBE has no dispersion, so it binds large fragments too weakly. A star marks what is adsorbed. Each fragment is alone in its cell on a clean face, where a film that grows is crowded and rough. Energies are electronic, with no zero-point energy unless they say so. The slab is Sc32Si32, with its lowest 32 atoms held, in a cell of 1.16 nm² by 22.5 Å, with a dipole correction. Its k-mesh is 2×2 shifted for structures and 3×3 for energies, which are extrapolated from a Gaussian smearing of 0.2 eV. Each energy had a search for lower electronic states. rev-vdW-DF2's also tested for a magnet, and the other methods have spin only where it found one. Wavenumbers are with the slab held still, so by the reduced mass the stretch of a bond to one of its atoms is too low, by up to about half where that atom is much the lighter. Reactants and products are each at their lowest found, and apart, from runs that aren't among those timed here. Atoms count as bonded within 1.22 times the sum of their covalent radii plus 0.1 Å, and hollows of different stacking aren't told apart.", "search": "The learned potential PET-MAD began 18 scans and 40 guesses with the bonds half made, and refined the lowest, which it also tried at 24 other places. Another learned potential climbed from 32 copies of the lowest tops. DFT tried 2 of the lowest paths, and a lower one may exist. Moves between sites and conformers are taken to be faster than the step. One calculator jumped between all these structures, which is the likely cause of any warning on its trajectory's energy.", "known_errors": ["Against 15 barriers of small molecules on Ru, Rh, Ir and NiAl, derived from measurements (three are those of functionals that match molecular beams, one of them RPBE), the mean absolute error was 0.41 eV (46% of the mean size) in rev-vdW-DF2, 0.50 (55%) in r²SCAN+rVV10, 0.35 (39%) in optB88-vdW and 0.16 (18%) in RPBE. On average rev-vdW-DF2 put the 7 from the gas 0.56 eV (77%) too low, the 5 splittings on the surface 0.29 eV (31%) too low and the 3 recombinations 0.28 eV (22%) too high. In rev-vdW-DF2, 29 differences between them of over 0.2 eV (0.87 on average) were 58% off, and 86% had the right sign. So rev-vdW-DF2 missed our pass mark (0.2 eV and 25%, with differences under 50% off and 85% right in sign). RPBE met it. Trends between faces are barely tested. No measured case had a halogen, a precursor or a large ligand, or was on Mo or a silicide.", "A random 162 steps were searched again on PET-MAD alone, about three times as hard and from another seed. In rev-vdW-DF2 its top was over 0.1 eV lower (about 14% of a typical barrier) in 24, and that much higher in 11. Only 10 of the lower ones were converged saddles that lead to the products, and those were at most 0.5 eV lower.", "As a test of the program alone, VASP made r²SCAN+rVV10 single points on the same structures for 1099 steps of smaller fragments without spin. Its barriers differed from our DFT code's by a mean 0.004 eV (0.6% of their mean size), and by at most 0.03."], "outcome": "The top is a saddle that was converged on DFT's forces, with a negative curvature along its mode. DFT relaxations from its two sides gave the structures before and after it. Those could stop at 0.05 eV/Å, so either may be a shelf and no true minimum.", "top_above_the_reactants_eV": {"rev-vdW-DF2": 0.17, "r²SCAN+rVV10": 0.11, "optB88-vdW": 0.22, "RPBE": 0.28, "range": "0.17 eV, 87% of their mean size (0.11 eV without RPBE)"}, "reaction_energy_eV": {"rev-vdW-DF2": 0.11, "r²SCAN+rVV10": 0.09, "optB88-vdW": 0.13, "RPBE": 0.14, "range": "0.05 eV, 43% of their mean size (0.04 eV without RPBE)", "signs": "agree"}, "rates": {"about": "By transition-state theory, at kT/h over the highest in free energy of the top and the two sides, with no tunnelling, diffusion or count of equivalent paths. Where two fragments meet, a constant is per site, and is to be multiplied by both coverages. The adsorbate's atoms vibrate harmonically on a rigid slab, with imaginary modes and those under 50 cm⁻¹ raised to that, which understates the entropy of what is loosely bound.", "°C": [200, 300, 400], "forward": {"rev-vdW-DF2_zero_point_change_to_the_top_eV": -0.11, "rev-vdW-DF2_prefactor_over_the_top_at_300_°C_per_s": "5.8e+12", "log10_rate_constant_per_s": {"rev-vdW-DF2": [12.1, 12.2, 12.3], "r²SCAN+rVV10": [12.3, 12.6, 12.8], "optB88-vdW": [11.6, 11.8, 12.0], "RPBE": [11.0, 11.3, 11.5], "range": [1.3, 1.3, 1.3], "range_without_RPBE": [0.7, 0.8, 0.8]}}, "backward": {"rev-vdW-DF2_zero_point_change_to_the_top_eV": -0.11, "rev-vdW-DF2_prefactor_over_the_top_at_300_°C_per_s": "3.2e+12", "log10_rate_constant_per_s": {"rev-vdW-DF2": [13.0, 12.9, 12.8], "r²SCAN+rVV10": [13.0, 13.1, 13.1], "optB88-vdW": [12.7, 12.7, 12.6], "RPBE": [12.1, 12.2, 12.2], "range": [0.9, 0.9, 0.9], "range_without_RPBE": [0.3, 0.4, 0.5]}}}, "in_rev-vdW-DF2": {"apart": {"NH*": "N to 2 Sc and 1 Si", "O*": "O to 2 Sc", "N*": "N to 2 Sc and 2 Si", "OH*": "O to 2 Sc"}, "along_the_path": {"before": {"eV_against_the_top_on_the_structures_mesh": -0.59, "parting_N1–H2_Å": 1.03, "forming_H2–O3_Å": 2.16, "bonded": "N to 2 Sc and 1 Si; O to 2 Sc"}, "top": {"eV_against_the_top_on_the_structures_mesh": 0.0, "parting_N1–H2_Å": 1.35, "forming_H2–O3_Å": 1.22, "bonded": "N to 2 Sc and 1 Si; O to 2 Sc"}, "after": {"eV_against_the_top_on_the_structures_mesh": -0.23, "parting_N1–H2_Å": 2.02, "forming_H2–O3_Å": 0.99, "bonded": "N to 2 Sc and 1 Si; O to 2 Sc"}}, "at_the_top": {"bonds_to_the_slab_Å": {"N1–Si(s)": [1.79], "N1–Sc(s)": [2.14, 2.14], "O3–Sc(s)": [2.06, 2.06]}, "own_bonds_Å": {"N1–H2": 1.35, "H2–O3": 1.22}, "bader_charge_e": -2.59, "bader_charges_e": {"N1": -1.85, "H2": 0.52, "O3": -1.26}, "work_function_eV": {"clean": 2.93, "with_it": 3.36}, "d_band_centre_of_the_bonded_atoms_when_clean_eV": 1.38, "largest_move_of_a_slab_atom_Å": 0.36, "wavenumbers_cm-1": "1373i 248 308 337 445 558 641 1208 1387", "structure_Å": "N1 0.00 0.00 0.86; H2 0.90 -0.82 1.45; O3 1.79 -1.65 1.46; Si(s) 0.56 -0.52 -0.77; Sc(s) -1.95 -0.46 0.10; Sc(s) 0.30 1.98 0.10; Sc(s) 3.17 -0.77 0.21; Sc(s) 1.03 -3.09 0.21"}}, "notes_on_the_results": {"doubts": ["The minimum just before the top, with the reactants side by side, lies 0.38 eV below them apart, so the barrier from there is that much higher."]}, "run_times": ["a search for a fragment's poses with the learned potential PET-MAD (66 atoms): 61 s on 16 vCPUs (AMD EPYC).", "a search for a step's saddles with the learned potential PET-MAD (67 atoms): 344 s on 16 vCPUs (AMD EPYC).", "rev-vdW-DF2 search for a saddle and its ends in our DFT code, with the learned potential PET-MAD choosing the steps (67 atoms): 578 s on 16 vCPUs (Intel Xeon).", "rev-vdW-DF2 relaxation of a slab in our DFT code (64 atoms): 66 s on 16 vCPUs (Intel Xeon).", "rev-vdW-DF2 single point on a slab in our DFT code, with a search for lower electronic states, 3 runs (64 to 67 atoms): 38 to 286 s each on 16 vCPUs (AMD EPYC, Intel Xeon).", "r²SCAN+rVV10 single point on a slab in our DFT code, with a search for lower electronic states, 2 runs (64 to 67 atoms): 169 to 267 s each on 16 vCPUs (Intel Xeon).", "optB88-vdW single point on a slab in our DFT code, with a search for lower electronic states, 2 runs (64 to 67 atoms): 31 to 47 s each on 16 vCPUs (AMD EPYC).", "RPBE single point on a slab in our DFT code, with a search for lower electronic states, 2 runs (64 to 67 atoms): 29 to 60 s each on 16 vCPUs (AMD EPYC, Intel Xeon).", "searches for saddles and their ends with a learned potential, and not DFT (67 atoms): 17 s on one shared H100.", "rev-vdW-DF2 force constants of an adsorbate by finite differences in our DFT code (67 atoms): 142 s on 16 vCPUs (AMD EPYC)."]}